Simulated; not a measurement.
{"formula": "InSe", "space_group": "R3m", "property": "point defect", "of": {"defect": "Cl on Se's site", "site": ["Se", "3a", 0, 0, 0.2832]}, "method": {"name": "HSE06 supercell at one k-point, with the atoms relaxed from where r²SCAN+rVV10 left them after a search in PBEsol, and corrected for its size, with r²SCAN+rVV10's changes of energy in a larger supercell of 128 atoms", "program": "VASP 6.6.1, with our DFT code for the band gap and the permittivities, and pydefect 0.10.1 for the correction", "known_error": "Twenty donors' levels were 0.13 eV from measured ones on average, but the eight deeper than 0.1 eV were 0.3 off and the worst 1.2; those tests had no larger supercell and no relaxation in the hybrid."}, "notes": ["A DX centre isn't ruled out, since the search has missed that deep state of charge −1 in other such donors. Only the nearest neighbours are listed, so longer bonds may be left out. An element's sites are numbered in the order in which the structure lists them.", "A shallow level's depth isn't the hybrid's own, since the model takes its mass and permittivity from the study in r²SCAN."], "caution": "The crystal's structure or ground state is in some doubt; see the notes after the results.", "structure": {"cell": {"a": 4.019, "c": 25.252}, "sites": [["In", "3a", 0, 0, 0], ["In", "3a", 0, 0, 0.1103], ["Se", "3a", 0, 0, 0.2832], ["Se", "3a", 0, 0, 0.4938]], "relaxed_in": "r²SCAN+rVV10", "starting_structure": "a calculated one from the Materials Project"}, "values": {"host_band_gap_eV": 1.15, "stable_charges": [1, 0], "transition_levels": [{"charges": "+1/0", "above_valence_band_eV": 1.13, "below_conduction_band_eV": 0.02, "kind": "shallow donor"}]}, "ground_state": {"method": "r²SCAN+rVV10", "program": "our DFT code", "energy_above_hull_meV_per_atom": 0, "magnetic_order": "none"}, "notes_on_the_results": {"notes": ["Charges from +1 to −1 were calculated, in a supercell of 48 atoms whose images lie 11.9 Å apart. There, at one mean-value k-point, away from Γ, VASP relaxed 16 defect structures with PBEsol, and then, with r²SCAN+rVV10, the best at each charge that the defect held. A relaxation stops, often at its first step in the second functional, once it is predicted to gain under 4 meV more in the first or 8 meV in the second, and that gain is counted. One that runs out of steps may have up to 50 meV left. The size correction (after Kumagai and Oba) uses a static permittivity of 7.6 to 10.7 by axis. Each of two sites of Se had its own search through the charges. The numbers here are for the site Se1, on which the defect costs least in r²SCAN+rVV10, to within 0.05 eV, at a charge of +1.", "VASP then relaxed the perfect cell and four of the defect's structures in HSE06, on the same lattice but without dispersion forces. The perfect cell's atoms moved by up to 0.03 Å, which gained 0.04 eV, and the defect's structures were given the same moves beforehand. The valence-band top is the perfect cell's highest level, moved by r²SCAN's step from its k-point to the true top, and the gap of 1.1 eV is HSE06's by our DFT code.", "With r²SCAN+rVV10, VASP also relaxed the states that are stable or nearly so in a larger supercell, of 128 atoms whose images lie 16.1 Å apart, and corrected them likewise. That changed their energies by +0.05 eV at +1, +0.03 eV at 0 and +0.06 eV at −1. HSE06 wasn't run in that cell, and its energies at those charges are given the same changes.", "As the Fermi level rises through the gap, the defect's charge goes from +1 to 0. (+1/0) is shallow: no deeper state of its electron was found, and a hydrogen-like model with a calculated band mass of 0.13 free-electron masses binds it by roughly 0.019 eV. No negative state was found to be stable in the gap (though the crossing (+1/−1) lies only 0.10 eV inside the conduction band).", "Counting from the valence-band top, the study from r²SCAN+rVV10's energies, in the same gap, has (+1/0) shallow, about 0.019 eV from the conduction-band bottom by a hydrogen-like model; (0/−1) at 1.14 eV.", "At a charge of +1, it has 3 In at 2.70 Å, where Se had 3 In at 2.63 Å, and lies 0.4 Å off the site.", "At a charge of −1 it can rearrange, but the best such structure that was found misses being stable by 0.21 eV where it comes nearest: it has 1 In at 2.47 Å, where Se had 3 In at 2.63 Å, and lies 0.9 Å off the site.", "The defect's own relaxation in HSE06 gained 0.00 eV at +1, 0.13 eV at 0 and 0.01 eV at −1.", "The levels on the other site are only for information, and are from r²SCAN+rVV10's energies in the first supercell, counted from HSE06's valence-band top. On Se2 it costs as much in mid-gap, and has (+1/0) shallow, about 0.019 eV from the conduction-band bottom by a hydrogen-like model.", "The remaining notes are on the crystal's structure and ground state.", "At its size, the gap in r²SCAN+rVV10 is typically 20 to 40% too narrow, by our tests, and can be under half the real one."]}, "run_times": {"this_property": ["Our DFT code, r²SCAN single point, 2 runs (4 atoms): 4 s (100 k-points) and 9 s (392 k-points) on 4 vCPUs (AMD EPYC).", "Our DFT code, r²SCAN single point with band energies, 3 runs (4 atoms): from 7 s (196 k-points, bands at 4 k-points) to 11 s (242 k-points, bands at 150 k-points) on 4 vCPUs (AMD EPYC), summing to 26 s.", "Our DFT code, HSE06 single point (4 atoms, 196 k-points): 27 s on 16 vCPUs (AMD EPYC).", "Our DFT code, r²SCAN DFPT Γ-point phonons, permittivity and Born charges with their ground state (4 atoms, 242 k-points, further k-points of its own for the field's response): 24 s on 16 vCPUs (AMD EPYC).", "pydefect, finite-size charge corrections, 18 runs: 2 to 3 s each on 4 vCPUs, summing to 38 s.", "Its runs, timed or not, include those on the perfect crystal, and the semilocal search for the defect's structures."]}}